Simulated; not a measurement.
{"formula": "La3Pt2Au3", "space_group": "Cmcm", "property": "orbital make-up of the electronic states", "method": {"name": "r²SCAN, with Löwdin's projections of the states", "program": "our DFT code", "known_error": "In our tests on 61 crystals, our DFT code and VASP agreed within 0.05 eV on a centre and 1 point on a share nine times in ten, but another choice of orbitals often changes a share by 10 to 60% of itself, and typically moves a centre by 0.1 eV, or by 0.3 for an early metal's d and 0.7 for a metal's p."}, "notes": ["Our DFT code projects the states on free atoms' orbitals, made orthogonal by Löwdin's method, and our own script averages over energy, so counts and shares are approximate.", "A shell's centre is the mean energy of the middle 80% of its filled states, over all its element's atoms, and its marks are the means around their 10% and 90% points. Its count includes its share of the bonds, so a formally empty shell has one too.", "Energies are from the Fermi level, and states are counted down to −12 eV, or −17 for La 5d. A shell may have gaps between its marks, so its centre is a mean and needn't be a level. Weight in a distant band can pull a mark far out, and the centre too.", "Densities of states are of both spins, and are converged to about 5%, except beside narrow peaks and in dips. Those at the Fermi level are averaged over about 0.1 eV, so beside a steep edge they take in its tail.", "The rest of the states lies in shells that aren't named, such as most elements' outer s, or in no orbital, as between the atoms. Most metals' empty p shells aren't projected on, so their neighbours' counts and shares take in part of that weight.", "The d shell of La is wide enough to take in part of the neighbours' states, so its weight in the filled states and at the Fermi level can be too high.", "The f shell of La is empty in the free atom, so its count is mixed in from other states, and its weight in the filled states and at the Fermi level depends much on the projection.", "These states are calculated without spin–orbit coupling, which would split Au 5d and Pt 5d."], "values": {"filled_shells": {"La 5d": {"electrons_per_atom": 2.1, "centre_eV": -2.83, "lower_mark_eV": -5.6, "upper_mark_eV": -0.3}, "La 4f": {"electrons_per_atom": 0.2, "centre_eV": -2.56, "lower_mark_eV": -5.2, "upper_mark_eV": -0.3}, "Pt 5d": {"electrons_per_atom": 9.0, "centre_eV": -3.09, "lower_mark_eV": -5.1, "upper_mark_eV": -2.0}, "Au 5d": {"electrons_per_atom": 9.6, "centre_eV": -4.8, "lower_mark_eV": -5.6, "upper_mark_eV": -3.0}}, "states_at_the_fermi_level_per_eV_per_atom": 0.49, "mean_states_per_eV_per_atom_in_ranges_from_the_fermi_level": {"−1.5 to 0 eV": 0.38, "−0.3 to 0 eV": 0.5, "0 to 0.3 eV": 0.56, "0 to 1.5 eV": 0.74}, "shares_at_the_fermi_level_percent": {"La 5d": 55, "Pt 5d": 6, "La 4f": 6, "Au 5d": 4, "the rest": 29}, "states_at_the_fermi_level_per_eV_per_atom_of_its_element": {"La 5d": 0.71, "La 4f": 0.074, "Pt 5d": 0.13, "Au 5d": 0.05}}, "structure": {"cell": {"a": 4.164, "b": 10.723, "c": 17.329}, "sites": [["La", "4c", 0, 0.1618, 0.25], ["La", "8f", 0, 0.4227, 0.102], ["Pt", "8f", 0, 0.2825, 0.623], ["Au", "4c", 0, 0.8841, 0.25], ["Au", "8f", 0, 0.1263, 0.0326]], "relaxed_in": "r²SCAN", "starting_structure": "a calculated one from the Alexandria database"}, "ground_state": {"method": "r²SCAN", "program": "our DFT code", "energy_above_hull_meV_per_atom": 15, "magnetic_order": "none"}, "notes_on_the_results": {"notes": ["Within 1.5 eV of the Fermi level the density of states, per eV and atom and averaged over about 0.1 eV, is highest (1.15) at +1.20 eV. Within 1.5 eV of the Fermi level it is lowest (0.26) at −0.70 eV."]}, "run_times": {"this_property": ["Our DFT code, r²SCAN single point with density of states (16 atoms, 243 k-points, 1,156-point k-mesh for the density of states): 86 s on 16 vCPUs (AMD EPYC)."]}}